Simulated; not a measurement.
{"material": "amorphous SiO₂/largely crystalline HfO₂ with an oxide layer of 75% Sr and 25% Ho", "family": "dipole layers between amorphous silica and largely crystalline hafnia", "design": {"dopant": "Sr", "codopant": "Ho", "share": 25}, "added_cations_1e14_per_cm2": {"Ho": 1.81, "Sr": 5.44}, "method": "Learned potentials made this structure. NEP89 quenched the two films, and PET-MAD relaxed them, and then, with every mass set to 25 u, melted the middle of the stack at 5000 K, held it at 3200 K for 4.5 ps, cooled it to 1400 K in 9 ps and then to 100 K, and relaxed it. r²SCAN in our DFT code at 500 eV (PAW, Γ point, dipole correction) then relaxed it for up to 12 steps, towards 0.12 eV/Å. Atoms tagged 0 stayed where the potentials put them, and those tagged 2 moved as one body. The undoped stacks' and crystalline oxides' values were calculated beforehand in our DFT code, with the same PAW files. A threshold shift is the vacuum step of a blank, which is the same stack with a layer of HfO₂, less this stack's. The learned potential is poor for open 4f shells, so it melted Y in place of Ho, and only the DFT relaxation tells the two apart. There Ho is trivalent, with its 4f electrons held in the core, so their levels are left out of the gap.", "check_against_measurements": "This method missed its check: for six elements, differences between mean shifts were 0.32 V off, where 0.25 was allowed and predicting no change gives 0.44. That supports a large change's direction, and not its size. The other quantities are unchecked. No measured shift was compared for Ho. Measured with Sr alone, in other stacks: the most negative of five caps of unknown dose (Kirsch et al., Applied Physics Letters, 2008), whose shifts were 0.25 to 0.6 V in size (Sivasubramani et al., VLSI Symposium 2007).", "limits": "There is no silicon channel, gate metal or fixed charge, and the layer was put at the interface by hand. The potentials have no explicit long-range electrostatics. PET-MAD's energies favour large dipoles more than r²SCAN's do, so it probably exaggerates differences between layers. The slab's free faces can set its gap. The melt's height is fixed by an assumed volume for each oxide, which the added thickness mostly repeats.", "note": "This is one small glass. Its step scatters from glass to glass by 0.6 to 1.2 V, depending on the layer, so only the mean of many is a prediction. A state's shares are as our DFT code divides it among the atoms, and another division would give other shares.", "caution": "Some of these results are doubtful; see the notes after them.", "zero_of_the_shifts": "The blank only adds HfO₂ to HfO₂, which should shift nothing, yet its vacuum step lies 0.26 ± 0.05 V from that of the stack with no layer, for an unknown cause. So the zero of these shifts is unsure by about that much, and those from the blank were mostly more negative than the measured ones.", "threshold_shift_of_all_cells_V": {"mean": -0.954, "standard_error": 0.081, "cells": 128, "mean_from_the_stack_with_no_layer": -0.689}, "r2SCAN": {"vacuum_step_hafnia_less_silica_eV": 0.275, "slab_gap_eV": 3.691, "highest_filled_state_shares": {"Si": 0.0, "O": 0.93, "Hf": 0.05, "Sr": 0.02, "Ho": 0.0}, "lowest_empty_state_shares": {"Si": 0.25, "O": 0.68, "Hf": 0.0, "Sr": 0.06, "Ho": 0.01}, "threshold_shift_V": -2.357, "largest_force_left_eV_per_angstrom": 0.115, "dopants": {"Ho": {"effective_coordination_number": 5.26, "oxygen_bond_angstrom": 2.237, "share_of_its_oxygens_on_Si": 0.3, "share_of_its_oxygens_on_Hf": 0.7}, "Sr": {"effective_coordination_number": 5.0, "oxygen_bond_angstrom": 2.509, "share_of_its_oxygens_on_Si": 0.67, "share_of_its_oxygens_on_Hf": 0.37}}, "Si_O_Si_bridges": 43, "oxygens_on_one_Si": 10, "O_O_bonds": 0}, "structure_from_the_learned_potentials": {"cell_angstrom": [10.5, 10.5, 29.0], "elements": "Si Si Si O O Si O Si O O O O O Si O Si O Si O O O Si O O Si O O O O O Si Si Si O Si Si O Si O O O O Si O Si O O O O O Si Si O O O Si Si O O O Si O O Si O O O O O O O O Hf O O O Hf O O O O O O O O O O O Hf Hf O O O O Hf O Hf Hf Hf Hf Hf O O O O Hf O Hf O Hf Hf O O O O Hf O O Hf O Hf Hf Hf O O Hf Hf O Hf Hf O O O O Hf O O O O O O O O O Sr Sr O O Sr O O O O O Sr Sr O Ho O Ho Sr", "tags": "10000010011110101010001000001111110011000001101000111111111011110110100012221221221222211111122111212121121212221121112221122111221221211122122111111111111111111", "positions_angstrom": [[4.365, 6.16, 11.855], [4.351, 6.326, 8.78], [2.448, 8.462, 7.931], [2.838, 4.144, 6.091], [7.627, 9.33, 5.233], [5.653, 1.527, 7.681], [4.997, 0.95, 9.052], [7.677, 0.293, 5.928], [6.146, 0.677, 6.361], [9.578, 3.881, 12.985], [7.933, 8.17, 12.487], [3.793, 6.374, 10.289], [3.293, 10.2, 13.548], [7.079, 5.138, 6.034], [7.642, 10.004, 10.774], [1.261, 4.443, 6.341], [2.436, 4.019, 10.182], [0.442, 7.311, 6.282], [3.762, 10.288, 11.003], [1.574, 8.473, 6.548], [0.241, 3.421, 5.54], [9.214, 2.897, 5.856], [7.88, 5.661, 12.515], [8.537, 1.519, 5.197], [8.112, 7.9, 5.864], [5.745, 7.101, 8.622], [7.882, 7.853, 7.484], [10.353, 6.924, 7.733], [7.723, 3.56, 10.867], [10.252, 10.118, 11.636], [0.118, 7.432, 9.234], [9.259, 10.05, 10.391], [7.336, 6.857, 11.596], [0.414, 6.022, 10.048], [7.291, 6.694, 8.474], [4.309, 4.074, 6.77], [5.665, 9.468, 12.581], [7.239, 9.662, 12.295], [3.362, 9.729, 8.279], [4.557, 2.524, 7.082], [8.149, 4.062, 5.472], [8.451, 0.153, 7.346], [8.473, 1.536, 8.214], [9.579, 8.565, 9.708], [3.544, 0.334, 9.469], [7.405, 5.312, 7.625], [1.515, 8.303, 9.275], [3.285, 7.091, 7.846], [7.002, 2.208, 8.284], [9.685, 7.836, 5.429], [4.453, 0.037, 12.508], [8.094, 4.035, 12.309], [7.833, 6.663, 10.022], [4.725, 4.674, 12.214], [7.142, 3.153, 13.362], [6.622, 1.65, 13.756], [1.75, 2.54, 10.626], [9.254, 0.93, 9.51], [6.465, 1.642, 15.307], [4.376, 4.826, 8.204], [9.921, 4.431, 14.565], [3.334, 6.878, 12.882], [0.256, 3.174, 10.181], [0.97, 4.526, 9.568], [0.984, 4.418, 7.961], [2.388, 1.448, 9.513], [5.763, 7.025, 11.664], [9.368, 2.627, 7.454], [5.266, 1.453, 12.724], [7.318, 6.586, 5.299], [1.026, 5.926, 5.703], [5.529, 4.662, 5.844], [1.063, 10.044, 19.69], [3.83, 6.404, 21.98], [6.317, 1.157, 23.739], [3.83, 9.903, 21.982], [6.642, 2.828, 19.498], [6.359, 6.404, 21.783], [1.112, 6.4, 21.804], [5.262, 6.288, 17.959], [6.316, 4.655, 23.737], [3.517, 1.15, 23.8], [7.615, 1.02, 19.242], [8.757, 8.151, 23.803], [1.071, 4.65, 23.76], [6.317, 8.16, 23.733], [9.086, 2.897, 21.988], [7.872, 3.219, 17.776], [6.515, 9.941, 19.686], [4.13, 8.149, 18.11], [7.748, 8.343, 19.519], [10.378, 4.625, 20.134], [0.593, 5.561, 14.486], [6.359, 9.91, 21.779], [2.368, 6.401, 23.383], [0.006, 6.318, 18.059], [1.198, 6.269, 19.699], [9.148, 4.618, 18.429], [10.204, 1.148, 22.283], [9.243, 8.027, 18.167], [7.61, 9.902, 23.367], [5.189, 8.074, 20.058], [1.113, 9.902, 21.802], [3.145, 4.74, 16.36], [5.194, 2.968, 18.101], [2.368, 2.899, 23.383], [2.772, 9.536, 18.672], [10.201, 4.648, 22.285], [0.9, 0.652, 15.372], [7.609, 6.401, 23.37], [2.368, 9.901, 23.384], [9.086, 9.899, 21.986], [1.306, 8.366, 14.458], [5.192, 1.161, 20.132], [6.361, 2.9, 21.78], [1.252, 2.84, 19.678], [2.417, 1.14, 19.867], [2.749, 2.844, 18.21], [7.609, 2.898, 23.369], [3.517, 8.151, 23.799], [4.948, 4.653, 22.264], [3.816, 4.698, 18.396], [6.548, 6.336, 19.58], [1.114, 2.895, 21.801], [3.832, 2.902, 21.984], [2.398, 9.887, 15.358], [3.878, 1.055, 18.449], [10.335, 9.799, 18.178], [4.947, 8.155, 22.261], [4.949, 1.153, 22.263], [10.426, 3.052, 15.204], [1.073, 8.152, 23.76], [8.755, 4.648, 23.801], [8.674, 8.643, 16.46], [10.202, 8.151, 22.285], [5.17, 4.74, 20.077], [10.441, 1.216, 20.192], [2.393, 4.589, 19.882], [1.073, 1.152, 23.76], [8.759, 1.147, 23.802], [0.164, 3.088, 17.956], [9.087, 6.4, 21.991], [3.516, 4.652, 23.798], [2.816, 6.7, 18.644], [10.401, 1.462, 13.265], [9.357, 7.442, 14.63], [7.721, 4.561, 19.926], [7.697, 0.434, 13.244], [6.476, 4.014, 15.987], [3.264, 0.885, 16.508], [8.645, 5.076, 15.299], [7.976, 6.252, 18.09], [0.23, 8.1, 20.133], [5.302, 9.924, 18.086], [9.026, 1.069, 17.121], [5.418, 3.152, 10.677], [1.909, 1.977, 12.072], [2.524, 6.485, 14.964], [3.425, 8.223, 16.192], [1.798, 2.699, 16.277], [1.809, 8.687, 12.067]]}, "structure_after_r2SCAN": {"cell_angstrom": [10.5, 10.5, 29.0], "elements": "Si Si Si O O Si O Si O O O O O Si O Si O Si O O O Si O O Si O O O O O Si Si Si O Si Si O Si O O O O Si O Si O O O O O Si Si O O O Si Si O O O Si O O Si O O O O O O O O Hf O O O Hf O O O O O O O O O O O Hf Hf O O O O Hf O Hf Hf Hf Hf Hf O O O O Hf O Hf O Hf Hf O O O O Hf O O Hf O Hf Hf Hf O O Hf Hf O Hf Hf O O O O Hf O O O O O O O O O Sr Sr O O Sr O O O O O Sr Sr O Ho O Ho Sr", "tags": "10000010011110101010001000001111110011000001101000111111111011110110100012221221221222211111122111212121121212221121112221122111221221211122122111111111111111111", "positions_angstrom": [[4.331, 6.132, 11.813], [4.351, 6.326, 8.78], [2.448, 8.462, 7.931], [2.838, 4.144, 6.091], [7.627, 9.33, 5.233], [5.653, 1.527, 7.681], [4.99, 0.946, 9.046], [7.677, 0.293, 5.928], [6.146, 0.677, 6.361], [9.526, 3.704, 12.695], [7.91, 8.092, 12.391], [3.756, 6.332, 10.261], [3.209, 10.023, 13.52], [7.079, 5.138, 6.034], [7.577, 9.89, 10.649], [1.261, 4.443, 6.341], [2.431, 3.995, 10.178], [0.442, 7.311, 6.282], [3.736, 10.265, 10.986], [1.574, 8.473, 6.548], [0.241, 3.421, 5.54], [9.214, 2.897, 5.856], [7.872, 5.571, 12.456], [8.537, 1.519, 5.197], [8.112, 7.9, 5.864], [5.745, 7.101, 8.622], [7.882, 7.853, 7.484], [10.353, 6.924, 7.733], [7.584, 3.664, 10.62], [10.171, 10.015, 11.602], [0.128, 7.415, 9.23], [9.206, 9.992, 10.338], [7.331, 6.769, 11.542], [0.413, 6.005, 10.043], [7.291, 6.694, 8.474], [4.309, 4.074, 6.77], [5.624, 9.358, 12.498], [7.183, 9.561, 12.18], [3.362, 9.729, 8.279], [4.557, 2.524, 7.082], [8.149, 4.062, 5.472], [8.451, 0.153, 7.346], [8.473, 1.536, 8.214], [9.564, 8.546, 9.624], [3.54, 0.323, 9.471], [7.405, 5.312, 7.625], [1.517, 8.293, 9.272], [3.285, 7.091, 7.846], [7.002, 2.208, 8.284], [9.685, 7.836, 5.429], [4.383, -0.097, 12.538], [8.043, 3.961, 12.087], [7.872, 6.629, 9.989], [4.634, 4.659, 12.271], [7.044, 3.036, 13.056], [6.653, 1.551, 13.643], [1.736, 2.511, 10.581], [9.225, 0.914, 9.52], [6.751, 1.625, 15.192], [4.376, 4.826, 8.204], [10.065, 4.39, 14.161], [3.31, 6.92, 12.765], [0.251, 3.145, 10.13], [0.97, 4.513, 9.568], [0.984, 4.418, 7.961], [2.383, 1.44, 9.46], [5.762, 6.919, 11.574], [9.368, 2.627, 7.454], [5.197, 1.316, 12.799], [7.318, 6.586, 5.299], [1.026, 5.926, 5.703], [5.529, 4.662, 5.844], [1.19, 9.913, 19.178], [3.966, 6.276, 21.505], [6.453, 1.029, 23.264], [3.966, 9.775, 21.506], [6.8, 2.72, 19.08], [6.495, 6.276, 21.307], [1.248, 6.272, 21.328], [5.397, 6.159, 17.493], [6.452, 4.527, 23.261], [3.653, 1.022, 23.324], [7.741, 0.886, 18.825], [8.892, 8.023, 23.327], [1.207, 4.522, 23.284], [6.453, 8.032, 23.257], [9.222, 2.769, 21.512], [8.003, 3.106, 17.377], [6.614, 9.822, 19.236], [4.278, 7.994, 17.606], [7.84, 8.193, 19.149], [10.509, 4.507, 19.652], [0.605, 5.599, 13.89], [6.494, 9.783, 21.303], [2.504, 6.273, 22.907], [0.128, 6.232, 17.566], [1.299, 6.146, 19.235], [9.289, 4.51, 17.948], [10.34, 1.02, 21.807], [9.319, 7.922, 17.791], [7.745, 9.774, 22.892], [5.281, 7.962, 19.582], [1.249, 9.774, 21.326], [3.22, 4.654, 15.986], [5.339, 2.86, 17.66], [2.504, 2.771, 22.907], [2.651, 9.401, 17.666], [10.337, 4.52, 21.81], [0.928, 0.586, 15.328], [7.745, 6.273, 22.894], [2.504, 9.773, 22.908], [9.222, 9.771, 21.51], [1.265, 8.273, 14.52], [5.336, 1.06, 19.664], [6.497, 2.772, 21.304], [1.398, 2.699, 19.215], [2.598, 0.922, 19.265], [2.91, 2.781, 17.807], [7.745, 2.77, 22.893], [3.652, 8.023, 23.324], [5.084, 4.525, 21.788], [3.922, 4.619, 18.004], [6.688, 6.219, 19.14], [1.25, 2.767, 21.325], [3.968, 2.774, 21.508], [2.372, 9.734, 15.518], [4.118, 1.064, 17.914], [10.376, 9.682, 17.769], [5.083, 8.027, 21.786], [5.085, 1.025, 21.787], [10.755, 3.09, 14.756], [1.208, 8.024, 23.284], [8.891, 4.52, 23.325], [8.606, 8.618, 16.167], [10.338, 8.023, 21.809], [5.31, 4.61, 19.614], [10.618, 1.078, 19.702], [2.51, 4.492, 19.46], [1.209, 1.024, 23.284], [8.895, 1.019, 23.326], [0.326, 3.003, 17.509], [9.222, 6.272, 21.515], [3.651, 4.524, 23.322], [2.937, 6.616, 18.219], [10.441, 1.316, 13.192], [9.382, 7.349, 14.421], [7.866, 4.467, 19.485], [7.68, 0.344, 13.076], [6.588, 4.062, 15.682], [3.498, 0.934, 15.987], [8.845, 4.926, 15.075], [8.084, 6.138, 17.638], [0.357, 7.976, 19.653], [5.351, 9.81, 17.655], [9.1, 0.946, 16.718], [5.303, 3.06, 10.81], [1.914, 1.927, 12.013], [2.524, 6.392, 14.74], [3.732, 7.991, 15.696], [1.993, 2.624, 15.874], [1.736, 8.644, 12.115]]}, "notes_on_the_results": {"known_limit": "Where our DFT code holds a lanthanide's 4f shell in the core, it uses pslibrary's PAW files with an added f projector. That projector was set by agreement with VASP, so a repeat in VASP isn't wholly independent. "}, "run_times": ["melt and quench of 2 cells with the learned potential PET-MAD, 64 runs (161 atoms): 2,515 to 6,656 s each on 4 vCPUs (AMD EPYC, Intel Xeon).", "r²SCAN relaxation in our DFT code, 128 runs (161 atoms): 128 to 1,848 s each on 16 vCPUs (AMD EPYC, Intel Xeon).", "HSE06 single point in our DFT code, 4 runs (161 atoms): 502 to 836 s each on 16 vCPUs (AMD EPYC, Intel Xeon)."]}